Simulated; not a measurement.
{"formula": "Tl3NpS3", "space_group": "P2_1/m", "property": "Bader charges", "method": {"name": "r²SCAN+rVV10, with Bader's analysis of the density", "program": "our DFT code", "known_error": "In our tests on over 100 crystals, our DFT code's and VASP's mean charges of an element differed by 0.01 e in the median, and by about 0.3 e at most, in perchlorates, where our DFT code's match a calculation with all the electrons."}, "notes": ["Sites are numbered by element in the order of the structure's list, and are given only where an element's atoms differ by 0.05 e or more.", "A Bader charge is not an oxidation state: in a salt it's usually smaller, and in an alloy it also counts how the atoms share the space.", "Our own script averages the atoms' charges, and gives any maximum of the density on a bond between two like atoms of a non-metal or metalloid to those atoms.", "Electrons between the atoms, as in an electride, count as an atom's unless the density has a maximum there.", "The values leave out spin–orbit coupling.", "The remaining notes are on the crystal's structure and ground state.", "A partly filled 5f shell has several states in r²SCAN, and a calculation can end in one that is up to 0.1 eV per atom above the lowest, with another gap and another ranking of the magnetic orders.", "The ground state's moments on neptunium are the spins alone, without the orbital moments that spin–orbit coupling brings. The real moments on neptunium, and their order, may be quite different, or they may vanish.", "r²SCAN puts the filled 5f levels of neptunium too high and the empty ones too low, which can close a gap.", "r²SCAN+rVV10 can give a metal moments that are too large, or that the real one lacks, and can choose the wrong order."], "caution": "The crystal's structure or ground state is in some doubt; see the notes after the results.", "structure": {"cell": {"a": 8.48, "b": 4.108, "c": 11.733, "beta": 95.79}, "sites": [["Tl", "2e", 0.1106, 0.25, 0.3507], ["Tl", "2e", 0.1692, 0.25, 0.8608], ["Tl", "2e", 0.6669, 0.25, 0.8843], ["Np", "2e", 0.6162, 0.25, 0.3801], ["S", "2e", 0.1634, 0.25, 0.6058], ["S", "2e", 0.606, 0.25, 0.618], ["S", "2e", 0.5844, 0.25, 0.1443]], "relaxed_in": "r²SCAN+rVV10", "starting_structure": "a calculated one from the Alexandria database"}, "values": {"mean_charges_e": {"Tl": 0.5, "Np": 1.88, "S": -1.13}, "charges_of_unlike_sites_e": {"Tl1": 0.54, "Tl2": 0.46, "Tl3": 0.51, "S1": -1.13, "S2": -1.2, "S3": -1.06}, "mean_basin_volumes_Å3": {"Tl": 33.7, "Np": 20.4, "S": 27.2}}, "ground_state": {"method": "r²SCAN+rVV10", "program": "our DFT code", "energy_above_hull_meV_per_atom": 36, "magnetic_order": "antiferromagnetic", "kind_of_order_is_decided_in_this_method": false}, "notes_on_the_results": {"notes": ["The remaining notes are on the crystal's structure and ground state.", "The magnetic order is undecided, since the lowest states are too close to rank with confidence.", "The magnetic order is in doubt, since the runs that ranked the orders may have filled the orbitals differently.", "An earlier run with moments ended about 11 meV per atom below the ground state that is given, in a state of the electrons that the final runs didn't find again. So the crystal's energy is probably too high by about that, and the differences between its magnetic orders are in doubt.", "Spin–orbit coupling takes the ground state's density of states at the Fermi level from 0.15 to 0.21 per eV per atom."]}, "run_times": {"this_property": ["Our DFT code, r²SCAN+rVV10 single point with Bader charges (28 atoms, 120 k-points, spin-polarised): 18 min on 16 vCPUs (Intel Xeon)."]}}